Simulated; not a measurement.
{"step": "CH2NH* → CHNH* + H*", "face": "D0₂₃-ZrAl₃(110)", "about": "Part of a network of reactions for the thermal atomic layer deposition of ZrAl3 on itself. The slab was cut from the crystal at rev-vdW-DF2's lattice (a = 4.007, c = 17.296 Å), and is 8.6 Å thick, with its lowest 57% of atoms held and Al outermost. In rev-vdW-DF2 it had the lowest surface energy of 26 endings of 5 low-index faces that aren't polar, each in its smallest cell, at chemical potentials midway between those of the film's equilibria with its two neighbouring solids. In rev-vdW-DF2's tests of this slab with Cl, CO and an adatom, a finer k-mesh than the energies' moved an energy of adsorption by up to 0.03 eV (1.9%), a wider cell (where the site was the same) by 0.01 eV (0.7%), and more held layers by 0.05 eV (3.6%), where the percentages are of those energies' mean size. The film is taken to be this form of the crystal, though it may grow in another, or be amorphous.", "method": "Plane-wave PAW DFT in our DFT code. rev-vdW-DF2 made the structures and vibrations, from starts that learned potentials proposed, and r²SCAN+rVV10, optB88-vdW and RPBE are single points on those structures. optB88-vdW is close kin to rev-vdW-DF2, so their agreement shows little, and RPBE has no dispersion, so it binds large fragments too weakly. A star marks what is adsorbed. Each fragment is alone in its cell on a clean face, where a film that grows is crowded and rough. Energies are electronic, with no zero-point energy unless they say so. The slab is Al66Zr18, with its lowest 48 atoms held, in a cell of 1.47 nm² by 25 Å, with a dipole correction. Its k-mesh is 2×2 shifted for structures and 3×3 shifted for energies, which are extrapolated from a Gaussian smearing of 0.2 eV. Each energy had a search for lower electronic states. rev-vdW-DF2's also tested for a magnet, and the other methods have spin only where it found one. Wavenumbers are with the slab held still, so by the reduced mass the stretch of a bond to one of its atoms is too low, by up to about half where that atom is much the lighter. Reactants and products are each at their lowest found, and apart, from runs that aren't among those timed here. Free molecules and solids were relaxed in rev-vdW-DF2 too, in cells and meshes of their own, and each method has one cutoff for them and the slab. Atoms count as bonded within 1.22 times the sum of their covalent radii plus 0.1 Å, and hollows of different stacking aren't told apart.", "search": "The learned potential PET-MAD began 18 scans and 40 guesses with the bonds half made, and refined the lowest, which it also tried at 24 other places. Another learned potential climbed from 32 copies of the lowest tops. DFT tried 4 of the lowest paths, and a lower one may exist. Moves between sites and conformers are taken to be faster than the step. One calculator jumped between all these structures, which is the likely cause of any warning on its trajectory's energy.", "known_errors": ["Against 15 barriers of small molecules on Ru, Rh, Ir and NiAl, derived from measurements (three are those of functionals that match molecular beams, one of them RPBE), the mean absolute error was 0.41 eV (46% of the mean size) in rev-vdW-DF2, 0.50 (55%) in r²SCAN+rVV10, 0.35 (39%) in optB88-vdW and 0.16 (18%) in RPBE. On average rev-vdW-DF2 put the 7 from the gas 0.56 eV (77%) too low, the 5 splittings on the surface 0.29 eV (31%) too low and the 3 recombinations 0.28 eV (22%) too high. In rev-vdW-DF2, 29 differences between them of over 0.2 eV (0.87 on average) were 58% off, and 86% had the right sign. So rev-vdW-DF2 missed our pass mark (0.2 eV and 25%, with differences under 50% off and 85% right in sign). RPBE met it. Trends between faces are barely tested. No measured case had a halogen, a precursor or a large ligand, or was on Mo or a silicide.", "A random 162 steps were searched again on PET-MAD alone, about three times as hard and from another seed. In rev-vdW-DF2 its top was over 0.1 eV lower (about 14% of a typical barrier) in 24, and that much higher in 11. Only 10 of the lower ones were converged saddles that lead to the products, and those were at most 0.5 eV lower.", "As a test of the program alone, VASP made r²SCAN+rVV10 single points on the same structures for 1099 steps of smaller fragments without spin. Its barriers differed from our DFT code's by a mean 0.004 eV (0.6% of their mean size), and by at most 0.03."], "outcome": "The top is a saddle that was converged on DFT's forces, with a negative curvature along its mode. DFT relaxations from its two sides gave the structures before and after it. Those could stop at 0.05 eV/Å, so either may be a shelf and no true minimum.", "top_above_the_reactants_eV": {"rev-vdW-DF2": 0.74, "r²SCAN+rVV10": 0.8, "optB88-vdW": 0.82, "RPBE": 0.87, "range": "0.13 eV, 16% of their mean size (0.08 eV without RPBE)"}, "top_above_the_free_molecule_eV": {"rev-vdW-DF2": -1.06, "r²SCAN+rVV10": -1.12, "optB88-vdW": -1.01, "RPBE": -0.21, "range": "0.91 eV, 107% of their mean size (0.11 eV without RPBE)", "signs": "agree"}, "reaction_energy_eV": {"rev-vdW-DF2": 0.04, "r²SCAN+rVV10": 0.06, "optB88-vdW": 0.08, "RPBE": 0.14, "range": "0.10 eV, of values near zero (0.04 eV without RPBE)", "signs": "agree"}, "rates": {"about": "By transition-state theory, at kT/h over the highest in free energy of the top and the two sides, with no tunnelling, diffusion or count of equivalent paths. Where two fragments meet, a constant is per site, and is to be multiplied by both coverages. The adsorbate's atoms vibrate harmonically on a rigid slab, with imaginary modes and those under 50 cm⁻¹ raised to that, which understates the entropy of what is loosely bound.", "°C": [200, 300, 400], "forward": {"rev-vdW-DF2_zero_point_change_to_the_top_eV": -0.16, "rev-vdW-DF2_prefactor_over_the_top_at_300_°C_per_s": "6.4e+12", "log10_rate_constant_per_s": {"rev-vdW-DF2": [6.6, 7.7, 8.5], "r²SCAN+rVV10": [5.9, 7.2, 8.1], "optB88-vdW": [5.7, 7.0, 7.9], "RPBE": [5.2, 6.6, 7.6], "range": [1.4, 1.1, 0.9], "range_without_RPBE": [0.9, 0.7, 0.6]}}, "backward": {"rev-vdW-DF2_zero_point_change_to_the_top_eV": -0.03, "rev-vdW-DF2_prefactor_over_the_top_at_300_°C_per_s": "8.6e+12", "log10_rate_constant_per_s": {"rev-vdW-DF2": [5.7, 7.0, 7.9], "r²SCAN+rVV10": [5.3, 6.7, 7.6], "optB88-vdW": [5.2, 6.6, 7.6], "RPBE": [5.4, 6.7, 7.7], "range": [0.5, 0.4, 0.3], "range_without_RPBE": [0.5, 0.4, 0.3]}}, "from_the_gas": {"about": "Of an ideal gas that is trapped at every collision, and then either leaves or takes this step, on 15 sites a nm².", "collisions_per_site_and_s_at_10_Pa": [15000.0, 14000.0, 13000.0], "log10_chance_per_collision": {"rev-vdW-DF2": [0.0, 0.0, 0.0], "r²SCAN+rVV10": [0.0, 0.0, 0.0], "optB88-vdW": [0.0, 0.0, 0.0], "RPBE": [-1.7, -2.2, -2.5], "range": [1.7, 2.2, 2.5], "range_without_RPBE": [0.0, 0.0, 0.0]}}}, "in_rev-vdW-DF2": {"apart": {"CH2NH*": "C to 1 Al; N to 1 Al and 1 Zr", "CHNH*": "C to 1 Al and 1 Zr; N to 1 Al and 1 Zr", "H*": "H to 2 Al"}, "along_the_path": {"before": {"eV_against_the_top_on_the_structures_mesh": -0.71, "parting_C1–H2_Å": 1.1, "bonded": "C to 1 Al; N to 1 Al and 1 Zr"}, "top": {"eV_against_the_top_on_the_structures_mesh": 0.0, "parting_C1–H2_Å": 1.6, "bonded": "C to 1 Al and 1 Zr; H to 1 Al and 1 Zr; N to 1 Al and 1 Zr"}, "after": {"eV_against_the_top_on_the_structures_mesh": -0.21, "parting_C1–H2_Å": 2.3, "bonded": "C to 1 Al and 1 Zr; H to 2 Al and 1 Zr; N to 1 Al and 1 Zr"}}, "at_the_top": {"bonds_to_the_slab_Å": {"C1–Al(s)": [1.99], "C1–Zr(s)": [2.52], "H2–Al(s)": [1.97], "H2–Zr(s)": [1.99], "N4–Al(s)": [1.91], "N4–Zr(s)": [2.46]}, "own_bonds_Å": {"C1–H3": 1.1, "C1–N4": 1.39, "N4–H5": 1.03}, "bader_charge_e": -1.91, "bader_charges_e": {"C1": -0.34, "H2": -0.52, "H3": 0.04, "N4": -1.45, "H5": 0.35}, "work_function_eV": {"clean": 4.21, "with_it": 3.98}, "d_band_centre_of_the_bonded_atoms_when_clean_eV": 1.24, "largest_move_of_a_slab_atom_Å": 0.33, "wavenumbers_cm-1": "787i 258 276 405 436 490 540 700 965 1091 1147 1291 1417 2970 3323", "structure_Å": "C1 0.00 0.00 1.06; H2 -1.29 0.46 0.22; H3 -0.70 0.10 1.91; N4 1.00 0.97 0.98; H5 0.86 1.83 1.52; Zr(s) -0.06 1.01 -1.25; Al(s) 0.50 -1.70 0.15; Al(s) -2.72 1.71 -0.30; Al(s) 2.64 0.52 0.11"}}, "notes": ["No barrier was sought between the gas and its adsorbed state."], "run_times": ["a search for a fragment's poses with the learned potential PET-MAD (89 atoms): 196 s on 16 vCPUs (AMD EPYC).", "a search for a step's saddles with the learned potential PET-MAD (89 atoms): 642 s on 16 vCPUs (AMD EPYC).", "rev-vdW-DF2 search for a saddle and its ends in our DFT code, with the learned potential PET-MAD choosing the steps, 2 runs (89 atoms): 386 to 1,249 s each on 16 vCPUs (AMD EPYC, Intel Xeon).", "rev-vdW-DF2 relaxation of a slab in our DFT code (84 atoms): 34 s on 16 vCPUs (Intel Xeon).", "rev-vdW-DF2 single point on a slab in our DFT code, with a search for lower electronic states, 3 runs (84 to 89 atoms): 63 to 272 s each on 16 vCPUs (AMD EPYC, Intel Xeon).", "r²SCAN+rVV10 single point on a slab in our DFT code, with a search for lower electronic states, 2 runs (84 to 89 atoms): 99 to 117 s each on 16 vCPUs (AMD EPYC).", "optB88-vdW single point on a slab in our DFT code, with a search for lower electronic states, 2 runs (84 to 89 atoms): 56 to 107 s each on 16 vCPUs (AMD EPYC, Intel Xeon).", "RPBE single point on a slab in our DFT code, with a search for lower electronic states, 2 runs (84 to 89 atoms): 31 to 118 s each on 16 vCPUs (AMD EPYC, Intel Xeon).", "searches for saddles and their ends with a learned potential, and not DFT (89 atoms): 22 s on one shared H100.", "rev-vdW-DF2 force constants of an adsorbate by finite differences in our DFT code (89 atoms): 491 s on 16 vCPUs (Intel Xeon)."]}